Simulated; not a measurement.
{"formula": "TlAgScBr6", "space_group": "C2", "property": "altermagnetism and spin splitting", "method": {"name": "r²SCAN+rVV10", "program": "dft", "known_error": "Its classing of a given order agreed with a second analysis for all 137 antiferromagnets in our tests, so it is as sure as the calculated order and structure."}, "notes": ["These values belong to the calculated collinear order, which may well not be the real one, and another order would have others.", "In the calculated order, spins are opposed in all of the Ag–Ag pairs at 6.81 Å and in none at 6.86 Å. The real crystal's pattern can be another.", "The values leave out spin–orbit coupling.", "The remaining notes are on the crystal's structure and ground state.", "r²SCAN+rVV10 can choose the wrong magnetic order, or give one to a crystal that really has none."], "caution": "The crystal's structure or ground state is in some doubt; see the notes after the results.", "values": {"is_altermagnet": false, "largest_spin_moment_within_a_sphere_μB": 0.26}, "structure": {"cell": {"a": 7.268, "b": 11.645, "c": 6.813, "beta": 94.7}, "sites": [["Tl", "2a", 0, 0, 0], ["Ag", "2b", 0, 0.3236, 0.5], ["Sc", "2b", 0, 0.6678, 0.5], ["Br", "4c", 0.1245, 0.4907, 0.7321], ["Br", "4c", 0.1741, 0.8041, 0.7495], ["Br", "4c", 0.2001, 0.1684, 0.7035]], "relaxed_in": "r²SCAN+rVV10", "starting_structure": "a calculated one from the Alexandria database"}, "ground_state": {"method": "r²SCAN+rVV10", "program": "dft", "energy_above_hull_meV_per_atom": 63, "magnetic_order": "antiferromagnetic"}, "notes_on_the_results": {"notes": ["It isn't an altermagnet, since a translation takes one spin's atoms to the other's, which makes the two spins' bands the same at every k-point. None of the orders that were searched is one.", "The remaining notes are on the crystal's structure and ground state.", "In r²SCAN+rVV10, a gap as narrow as this crystal's is often half the real one, or less."]}}